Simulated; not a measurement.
{"formula": "Y3Ir2Ge4", "space_group": "C2/m", "property": "relaxed structure and formation energy", "method": {"name": "r²SCAN", "program": "dft", "known_error": "On alloys and other crystals with few anions or none in our tests, it missed measured formation enthalpies by 0.05 eV per atom and volumes by 1.5% on average. Its competing phases and elements may have used any of our builds. Put on one zero, their energies agreed within 0.13 meV per atom in nine of ten, but about one magnetic run in fifty ended in another state."}, "notes": ["A learned potential took the relaxation's first steps, and DFT finished it. No distortion of lower symmetry was looked for, except any that an order of spins or orbitals brings, so the crystal may be unstable against one.", "The values with spin–orbit coupling rest on a further run, with no atom moved. All the others leave it out.", "The hull is built from a list of measured and predicted phases of these elements, in the same method. Most of those were relaxed by a learned potential and then loosely by DFT, which in a few left the potential's cell as it was.", "In our tests the cohesive energies of 22 transition metals missed by 0.4 eV per atom on average, and a compound carries its elements' errors in proportion.", "The states at the Fermi level are averaged over about 0.1 eV.", "A label such as Y1 counts that element's sites, in the structure's order.", "The formation energy is relative to hcp Y (ferromagnetic in r²SCAN, unlike the real metal; the moments lower that metal by about 40 meV per Y atom), fcc Ir and diamond Ge.", "Our list of phases has no other structure of this formula, so none was compared."], "values": {"formation_energy_eV_per_atom": -0.909, "energy_above_hull_meV_per_atom": 45, "cohesive_energy_eV_per_atom": 5.59, "band_gap_eV": 0.0, "states_at_fermi_level_per_eV_per_atom": 0.43, "unenhanced_sommerfeld_coefficient_mJ_per_K2_per_mol_of_atoms": 1.02, "density_g_per_cm3": 8.78, "volume_Å3_per_atom": 19.78, "magnetic_order": "none", "formation_energy_with_spin_orbit_eV_per_atom": -0.904, "band_gap_with_spin_orbit_eV": 0.0, "states_at_fermi_level_with_spin_orbit_per_eV_per_atom": 0.44, "dimensions_of_bonding": 3, "is_polar": false, "nearest_neighbours_Å": {"Ir–Ge": 2.44, "Y–Ge": 2.91}, "neighbours": {"Y1": "8 Ge (4 at 3.02, 2 at 3.07 and 2 at 3.39 Å)", "Y2": "8 Ge at 2.91 to 3.44 Å, 4 Ir (1 at 3.00, 2 at 3.11 and 1 at 3.23 Å) and 1 Y at 3.46 Å", "Ir": "4 Ge (2 at 2.44, 1 at 2.47 and 1 at 2.54 Å), 4 Y (1 at 3.00, 2 at 3.11 and 1 at 3.23 Å) and 2 Ir at 3.03 Å", "Ge1": "3 Ir (2 at 2.44 and 1 at 2.54 Å), 1 Ge at 2.92 Å and 5 Y (2 at 3.05, 1 at 3.07 and 2 at 3.18 Å) [1 more Y at 3.44 Å]", "Ge2": "1 Ir at 2.47 Å, 2 Ge at 2.74 Å and 6 Y at 2.91 to 3.39 Å"}, "lowest_mixture_of_other_formulas": [{"formula": "Y2IrGe2", "space_group": "C2/m", "share_of_atoms": 0.556, "formation_energy_eV_per_atom": -1.018, "structure_is_from": "Alexandria"}, {"formula": "YIrGe2", "space_group": "Immm", "share_of_atoms": 0.444, "formation_energy_eV_per_atom": -0.875, "structure_is_from": "the Materials Project"}], "energy_above_that_mixture_meV_per_atom": 45}, "structure": {"cell": {"a": 10.796, "b": 4.275, "c": 8.161, "beta": 109.05}, "sites": [["Y", "2a", 0, 0, 0], ["Y", "4i", 0.3763, 0, 0.3019], ["Ir", "4i", 0.3119, 0, 0.6332], ["Ge", "4i", 0.089, 0, 0.3983], ["Ge", "4i", 0.2906, 0, 0.9252]], "relaxed_in": "r²SCAN", "before_relaxation": {"source": "a guess, made by putting other elements into a known structure and scaling its cell", "space_group": "C2/m", "cell": {"a": 10.843, "b": 4.256, "c": 8.199, "beta": 107.79}, "sites": [["Y", "2a", 0, 0, 0], ["Y", "4i", 0.3763, 0, 0.3078], ["Ir", "4i", 0.3102, 0, 0.6305], ["Ge", "4i", 0.0981, 0, 0.4007], ["Ge", "4i", 0.2901, 0, 0.9193]]}}, "notes_on_the_results": {"notes": ["No lower state came from starting with parallel or opposed spins."]}, "run_times": {"relaxation_and_ground_state": ["The learned potential PET-MAD, first guess at the structure, which DFT may not use (9 atoms): 15 s on 4 vCPUs (AMD EPYC).", "r²SCAN single point, 4 runs (9 atoms): from 10 s (192 k-points, light settings) to 15 s (60 k-points, spin-polarised) on 4 vCPUs (AMD EPYC), summing to 48 s.", "r²SCAN single point, 9 runs: from 8 s (9 atoms, 192 k-points, spin-polarised, light settings) to 28 s (18 atoms, 120 k-points, spin-polarised, light settings) on 16 vCPUs (AMD EPYC), summing to 2.0 min.", "r²SCAN relaxation, 2 runs (9 atoms, 5 steps): 13 s (240 k-points) and 19 s (480 k-points) on 16 vCPUs (AMD EPYC).", "r²SCAN single point with band energies (9 atoms, 288 k-points, bands at 369 k-points): 15 s on 16 vCPUs (AMD EPYC).", "r²SCAN single point with density of states (9 atoms, 135 k-points, 1,080-point k-mesh for the density of states): 13 s on 16 vCPUs (AMD EPYC).", "r²SCAN+SOC single point with density of states (9 atoms, 135 k-points, 1,080-point k-mesh for the density of states): 43 s on 16 vCPUs (AMD EPYC).", "Together these used 63 vCPU-minutes."]}}